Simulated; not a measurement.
{"formula": "Ti5TaRh2", "space_group": "I4/mmm", "property": "Bader charges", "method": {"name": "r²SCAN, with Bader's analysis of the density", "program": "our DFT code", "known_error": "In our tests on over 100 crystals, our DFT code's and VASP's mean charges of an element differed by 0.01 e in the median, and by about 0.3 e at most, in perchlorates, where our DFT code's match a calculation with all the electrons."}, "notes": ["Sites are numbered by element in the order of the structure's list, and are given only where an element's atoms differ by 0.05 e or more.", "A Bader charge is not an oxidation state: in a salt it's usually smaller, and in an alloy it also counts how the atoms share the space.", "Our own script averages the atoms' charges, and gives any maximum of the density on a bond between two like atoms of a non-metal or metalloid to those atoms.", "Electrons between the atoms, as in an electride, count as an atom's unless the density has a maximum there.", "The values leave out spin–orbit coupling.", "The remaining notes are on the crystal's structure and ground state.", "r²SCAN can give a metal moments that are too large, or that the real one lacks, and can choose the wrong order."], "caution": "The crystal's structure or ground state is in some doubt; see the notes after the results.", "values": {"mean_charges_e": {"Ti": 0.97, "Ta": -0.97, "Rh": -1.95}, "charges_of_unlike_sites_e": {"Ti1": 0.64, "Ti2": 1.06}, "mean_basin_volumes_Å3": {"Ti": 11.5, "Ta": 22.1, "Rh": 23.2}}, "structure": {"cell": {"a": 6.37, "c": 6.211}, "sites": [["Ti", "2a", 0, 0, 0], ["Ti", "8f", 0.25, 0.25, 0.25], ["Ta", "2b", 0, 0, 0.5], ["Rh", "4c", 0, 0.5, 0]], "relaxed_in": "r²SCAN", "starting_structure": "a calculated one from the Alexandria database"}, "ground_state": {"method": "r²SCAN", "program": "our DFT code", "energy_above_hull_meV_per_atom": 95, "magnetic_order": "antiferromagnetic"}, "notes_on_the_results": {"notes": ["The remaining notes are on the crystal's structure and ground state.", "The crystal's relaxation began in space group I4mm with 8 atoms in the primitive cell, and ended within 0.03 Å of the higher symmetry of space group I4/mmm.", "In its magnetic order, a distortion strains the crystal by up to 0.5%, which is averaged out in the structure that is given."]}, "run_times": {"this_property": ["Our DFT code, r²SCAN single point with Bader charges (16 atoms, 360 k-points, spin-polarised): 45 s on 16 vCPUs (AMD EPYC)."]}}